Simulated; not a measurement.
{"formula": "SrCaCuAl", "space_group": "R3m", "property": "optical response and colour of a metal", "method": {"name": "r²SCAN+rVV10", "program": "dft", "known_error": "In our tests on 21 metals, its reflectance near 633 nm missed the measured one by 4 percentage points in the median, but by 19 to 28 in copper, TiN and AuAl₂, and in an earlier test by 38 in VN."}, "notes": ["The spectrum is that of independent particles, without local fields or spin–orbit coupling. The free electrons' damping isn't calculated, but taken as 0.1 eV. The transitions between bands are smeared by 0.1 eV, and their lifetimes, which would smooth peaks and dips, are left out.", "A reflectance is a flat surface's at normal incidence, and the colour is that of its mirror reflection in daylight. They and ε are means over polarisations. The film is free-standing and has that mean ε, and the sunlight is AM1.5G. The sphere is far smaller than the wavelength, and a value for a range is a mean over photon energy.", "r²SCAN+rVV10 puts the filled d bands of Cu too high, so any transitions from them begin too low, in a true metal by some tenths of an eV. These are the figures of the magnetic order that is given, and can change much with that order. The plasma energy and colour can be far off if the moments are false. Local fields would change ε most for light polarised perpendicular to its layers.", "The lowest plasmon is taken as the first energy at which ε₁ rises through zero with an ε₂ under 2, or under 5 if that zero is sharp. The strongest peak of energy loss can lie far higher. Over 8 eV ε₁ often grazes zero, so the plasmon can be many eV wide, and another zero could have counted. Its energy hasn't been tested against measurement."], "caution": "The crystal's structure or ground state is in some doubt; see the notes after the results.", "values": {"unscreened_plasma_energy_of_free_electrons_eV": 3.96, "least_unscreened_plasma_energy_over_polarisations_eV": 3.73, "polarisation_of_plasmon_and_onset": "none, as they are those of the mean ε", "lowest_plasmon_eV": 10.4, "interband_onset_eV": null, "reflectance_percent": {"450 nm": 59, "550 nm": 64, "633 nm": 71, "650 nm": 70}, "permittivity_at_633_nm": {"ε1": -10, "ε2": 7.1}, "interband_ε2": {"0.5 eV": 61, "0.75 eV": 39, "1 eV": 24, "1.25 eV": 17, "1.5 eV": 12, "2 eV": 6.2, "3 eV": 3.0, "5 eV": 3.3}, "plasmonic_quality_−ε1/ε2_at_633_nm": 1.4, "colour_CIELAB": {"L*": 85, "a*": 1, "b*": 6, "C*": 6}, "sunlight_absorbed_by_an_opaque_piece_percent": 31, "daylight_through_a_10_nm_film_percent": 56, "width_of_hyperbolic_range_eV": 0.0, "absorption_of_a_small_sphere_in_water_um2_per_um3": {"400 to 700 nm": 57, "700 to 1350 nm": 6.9}, "mean_interband_ε2_from_800_to_2500_nm": 28}, "structure": {"cell": {"a": 4.339, "c": 22.881}, "sites": [["Sr", "3a", 0, 0, 0], ["Ca", "3a", 0, 0, 0.1757], ["Cu", "3a", 0, 0, 0.4276], ["Al", "3a", 0, 0, 0.7606]], "relaxed_in": "r²SCAN+rVV10", "starting_structure": "a calculated one from the Alexandria database"}, "ground_state": {"method": "r²SCAN+rVV10", "program": "dft", "energy_above_hull_meV_per_atom": 80, "magnetic_order": "ferromagnetic", "kind_of_order_is_decided_in_this_method": false}, "notes_on_the_results": {"notes": ["The free electrons' plasma energy is 3.96 eV (4.1 across c and 3.7 along c). The mean ε₁ first rises through zero at 3.77 eV, but with an ε₂ of 2.5 that is too damped to count as a plasmon. With such a loss a zero counts only if its width is under a fifth of its energy, and this one's width is 1.20 eV. The lowest zero that is sharp, or has little loss, is the plasmon at 10.40 eV.", "Up to 8 eV, the mean ε₂ of the transitions between bands has a local peak of 3.6 at 4.2 eV. It is already over 1 at 0.3 eV, the lowest energy that is looked at, so no onset is given. A clear window, in which it stays under 1 just above the plasmon, is looked for only where the plasmon lies under 5 eV.", "At 633 nm, by axis, ε is −13 + 8.7i across c and −4.3 + 3.9i along c. Depending on the polarisation, it reflects 76% across c and 60% along c, a contrast of 16 points.", "Between 0.5 and 5 eV, a small sphere of it in water absorbs with its most prominent peak at 2.92 eV, where its cross-section for each volume is 143 μm² per μm³ and ε is −3.4 + 1.6i for the polarisation that absorbs most. The sphere's plasmon needs ε₁ near −3.5 and a small ε₂.", "From 4.89 eV to 5.67 eV, ε₁ is negative for one polarisation and positive for another, and that is the widest of several such stretches. But to count as hyperbolic it has to be larger in size than ε₂ in both, and no such range is 0.05 eV wide. Within that stretch it comes nearest at 5.36 eV, where ε is −0.64 + 3.3i across c and 0.30 + 3.3i along c.", "The remaining notes are on the crystal's structure and ground state.", "The magnetic order is undecided, since no order with opposed spins was tried. DFT often gives a metal weak moments that the real one lacks, so this one's may not be real."]}, "run_times": {"this_property": ["r²SCAN+rVV10 single point with independent-particle optics (4 atoms, 2,025 k-points, 67 bands, k·p interpolation between the k-points, spin-polarised): 99 s on 16 vCPUs (Intel Xeon)."]}}